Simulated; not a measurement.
{"formula": "HoCoIn5", "space_group": "P4/mmm", "property": "optical response and colour of a metal", "method": {"name": "r²SCAN", "program": "our DFT code", "known_error": "In our tests on 21 metals, its reflectance near 633 nm missed the measured one by 4 percentage points in the median, but by 19 to 28 in copper, TiN and AuAl₂, and in an earlier test by 38 in VN."}, "notes": ["The spectrum is that of independent particles, without local fields or spin–orbit coupling. The free electrons' damping isn't calculated, but taken as 0.1 eV. The transitions between bands are smeared by 0.1 eV, and their lifetimes, which would smooth peaks and dips, are left out.", "A reflectance is a flat surface's at normal incidence, and the colour is that of its mirror reflection in daylight. They and ε are means over polarisations. The film is free-standing and has that mean ε, and the sunlight is AM1.5G. The sphere is far smaller than the wavelength, and a value for a range is a mean over photon energy.", "The 4f electrons of Ho are held in the core, so every transition from or to them is missing.", "The lowest plasmon is taken as the first energy at which ε₁ rises through zero with an ε₂ under 2, or under 5 if that zero is sharp. The strongest peak of energy loss can lie far higher. Over 8 eV ε₁ often grazes zero, so the plasmon can be many eV wide, and another zero could have counted. Its energy hasn't been tested against measurement.", "The remaining notes are on the crystal's structure and ground state.", "Ho is calculated as trivalent, with its 4f electrons held in the core, so their moment and levels are left out. Its PAW file is pslibrary's, regenerated with an added f projector that was set by agreement with VASP."], "structure": {"cell": {"a": 4.533, "c": 7.42}, "sites": [["Ho", "1a", 0, 0, 0], ["Co", "1b", 0, 0, 0.5], ["In", "1c", 0.5, 0.5, 0], ["In", "4i", 0, 0.5, 0.3067]], "relaxed_in": "r²SCAN", "starting_structure": "a measured one from the Crystallography Open Database"}, "values": {"unscreened_plasma_energy_of_free_electrons_eV": 4.41, "least_unscreened_plasma_energy_over_polarisations_eV": 3.52, "polarisation_of_plasmon_and_onset": "across c", "lowest_plasmon_eV": 12.59, "interband_onset_eV": null, "reflectance_percent": {"450 nm": 62, "550 nm": 66, "633 nm": 59, "650 nm": 58}, "permittivity_at_633_nm": {"ε1": 10, "ε2": 36}, "interband_ε2": {"0.5 eV": 38, "0.75 eV": 35, "1 eV": 29, "1.25 eV": 26, "1.5 eV": 26, "2 eV": 37, "3 eV": 17, "5 eV": 7.2}, "colour_CIELAB": {"L*": 84, "a*": -4, "b*": 1, "C*": 4}, "sunlight_absorbed_by_an_opaque_piece_percent": 39, "daylight_through_a_10_nm_film_percent": 12, "width_of_hyperbolic_range_eV": 0.0, "absorption_of_a_small_sphere_in_water_um2_per_um3": {"400 to 700 nm": 10, "700 to 1350 nm": 4.7}, "mean_interband_ε2_from_800_to_2500_nm": 30}, "ground_state": {"method": "r²SCAN", "program": "our DFT code", "energy_above_hull_meV_per_atom": 0, "magnetic_order_without_4f_moments": "none"}, "notes_on_the_results": {"notes": ["The free electrons' plasma energy is 4.41 eV (4.8 across c and 3.5 along c). The plasmon is given for light polarised across c, where the crystal conducts best. That polarisation's ε₁ first rises through zero at 1.21 eV, but with an ε₂ of 24 that is too damped to count as a plasmon. The lowest zero that is sharp, or has little loss, is the plasmon at 12.59 eV.", "Up to 8 eV, the mean ε₂ of the transitions between bands has a local peak of 39 at 2.1 eV. For light polarised across c, the ε₂ of the transitions between bands is already over 1 at 0.3 eV, the lowest energy that is looked at, so no onset is given. A clear window, in which it stays under 1 just above the plasmon, is looked for only where the plasmon lies under 5 eV.", "At 633 nm, depending on the polarisation, it reflects 56% across c and 64% along c, a contrast of 8 points.", "The absorption of a small sphere of it in water has no strong, clear peak between 0.5 and 5 eV, but rises to 72 μm² per μm³ by 5 eV. The sphere's plasmon needs ε₁ near −3.5 and a small ε₂.", "From 0.58 eV to 1.21 eV, ε₁ is negative for one polarisation and positive for another, and that is the widest of several such stretches. But to count as hyperbolic it has to be larger in size than ε₂ in both, and no such range is 0.05 eV wide. Within that stretch it comes nearest at 0.80 eV, where ε is −16 + 36i across c and 13 + 42i along c."]}, "run_times": {"this_property": ["Our DFT code, r²SCAN single point with independent-particle optics (7 atoms, 384 k-points, 54 empty bands): 9.5 min on 4 vCPUs (AMD EPYC)."]}}